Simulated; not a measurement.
{"formula": "BiBr", "space_group": "C2/m", "property": "effective masses", "method": {"name": "r²SCAN+rVV10 without spin–orbit coupling or phonons, as the bare bands' conductivity masses, averaged over each edge's carriers at 300 K", "program": "The DFT code and BoltzTraP2 26.3.1", "known_error": "In our tests on two lead chalcogenides, of whose gaps spin–orbit coupling takes much, masses without it were about four times the measured ones or more."}, "notes": ["A carrier's mass is the harmonic mean over directions.", "The distance to the next band is the least at one k-point, among the states within 0.1 eV of the edge.", "Coordinates of k are in the reciprocal axes of the conventional cell.", "The remaining notes are on the crystal's structure and ground state.", "Without spin–orbit coupling, the gap in r²SCAN+rVV10 of a compound of Pb, Bi or Po can be far wider than the real one, as it is in PbTe and Bi₂Te₃.", "With spin–orbit coupling a gap in r²SCAN+rVV10 is usually too narrow, so it needn't be nearer the real one than the gap without."], "caution": "Some of these results are doubtful; see the notes after them.", "structure": {"cell": {"a": 13.512, "b": 4.234, "c": 20.27, "beta": 107.04}, "sites": [["Bi", "4i", 0.0757, 0, 0.3469], ["Bi", "4i", 0.17, 0, 0.9972], ["Bi", "4i", 0.1725, 0, 0.5031], ["Bi", "4i", 0.2074, 0, 0.1528], ["Br", "4i", 0.1364, 0, 0.8145], ["Br", "4i", 0.2972, 0, 0.6858], ["Br", "4i", 0.4443, 0, 0.3736], ["Br", "4i", 0.4486, 0, 0.8817]], "relaxed_in": "r²SCAN+rVV10", "starting_structure": "a measured one from the Crystallography Open Database"}, "values": {"electron_mass_mₑ": 0.25, "electron_masses_by_direction_mₑ": {"along b": 0.13, "at 7° from a": 0.27, "at 7° from the normal to the ab plane": 1.3}, "electron_density_of_states_mass_mₑ": 0.32, "effective_density_of_conduction_states_at_300_K_per_cm3": 4.6e+18, "conduction_bottom_at": "zone-boundary point k = (1, 0, 0)", "distance_to_the_next_conduction_band_eV": 0.01, "hole_mass_mₑ": 0.62, "hole_masses_by_direction_mₑ": {"at 2° from a": 0.32, "along b": 0.75, "at 2° from the normal to the ab plane": 2.6}, "hole_density_of_states_mass_mₑ": 0.68, "effective_density_of_valence_states_at_300_K_per_cm3": 1.4e+19, "valence_top_at": "zone-boundary point k = (1, 0, 0)", "distance_to_the_next_valence_band_eV": 0.03}, "ground_state": {"method": "r²SCAN+rVV10", "program": "dft", "energy_above_hull_meV_per_atom": 13, "magnetic_order": "none"}, "notes_on_the_results": {"notes": ["Spin–orbit coupling, which is left out, takes much of HSE06's gap, so the real masses may be far from these, and even several times lighter.", "With spin–orbit coupling HSE06 leaves little or no gap, so the real crystal may be a semimetal without these band edges."]}, "run_times": {"this_property": ["r²SCAN+rVV10 single point with band energies, 6 runs (16 atoms, 24 k-points): from 10 s (bands at 38 k-points) to 36 s (bands at 320 k-points) on 16 vCPUs (AMD EPYC), summing to 2.4 min.", "BoltzTraP2, band interpolation and Boltzmann transport (16 atoms, 8 bands, 577 irreducible k-points): 19 s on 4 vCPUs (AMD EPYC).", "Together these used 40 vCPU-minutes."]}}